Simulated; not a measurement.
{"formula": "C7H6Cl2N4", "space_group": "P2_1/c", "property": "point defect", "of": {"defect": "N vacancy", "site": ["N", "4e", 0.2315, 0.74, 0.6387]}, "method": {"name": "r²SCAN+rVV10 supercell at one k-point, searched from several starting structures in PBEsol, corrected for its size, and set against HSE06's band edges", "program": "VASP 6.6.1, with our DFT code for the band edges and the permittivity, our DFT code for the search for higher spins, and pydefect 0.10.1 for the correction", "known_error": "Seven anion vacancies' levels were 0.6 eV from measured ones on average; formation energies were 0.5 eV off for Schottky and Frenkel pairs, nearly all in halides, and a like calculation of neutral oxygen vacancies was 0.8 eV off."}, "notes": ["Charges from +3 to −1 were calculated, in a supercell of 228 atoms whose images lie 10.0 Å apart. There, at one mean-value k-point, away from Γ, VASP relaxed 16 defect structures with PBEsol, and then, with r²SCAN+rVV10, the best at each charge that the defect held. A relaxation stops, often at its first step in the second functional, once it is predicted to gain under 4 meV more in the first or 8 meV in the second, and that gain is counted. One that runs out of steps may have up to 50 meV left. The size correction (after Kumagai and Oba) uses a static permittivity of 2.7 to 3.8 by axis. Of three sites it is on the one that is lowest at a charge of +1, by 0.00 and 0.99 eV in PBEsol. Its other charges were started only there, and on another site its levels may differ. Of the four sites that N has, only three were calculated.", "The remaining notes are on the crystal's structure and ground state.", "In a crystal of molecules, the gap in r²SCAN+rVV10 was typically 35 to 45% narrower than by G₀W₀ in our tests."], "caution": "Some of these results are doubtful; see the notes after them.", "structure": {"cell": {"a": 4.127, "b": 10.005, "c": 21.21, "beta": 98.42}, "sites": [["C", "4e", 0.0611, 0.0022, 0.418], ["C", "4e", 0.0725, 0.0125, 0.9248], ["C", "4e", 0.1717, 0.0027, 0.1258], ["C", "4e", 0.1542, 0.1389, 0.4378], ["C", "4e", 0.1704, 0.1426, 0.9438], ["C", "4e", 0.2816, 0.1366, 0.1513], ["C", "4e", 0.3112, 0.6176, 0.6553], ["H", "4e", 0.1573, 0.2154, 0.1216], ["H", "4e", 0.1809, 0.5678, 0.9532], ["H", "4e", 0.2032, 0.0113, 0.5908], ["H", "4e", 0.1988, 0.5719, 0.4496], ["H", "4e", 0.2301, 0.1488, 0.2001], ["H", "4e", 0.5456, 0.1496, 0.1531], ["N", "4e", 0.0108, 0.2481, 0.9107], ["N", "4e", 0.2315, 0.74, 0.6387], ["N", "4e", 0.3879, 0.1742, 0.4842], ["N", "4e", 0.4001, 0.19, 0.9887], ["Cl", "4e", 0.2059, 0.5389, 0.8433], ["Cl", "4e", 0.3892, 0.1036, 0.7794]], "relaxed_in": "r²SCAN+rVV10", "starting_structure": "a measured one from the Crystallography Open Database"}, "values": {"host_band_gap_eV": 3.65, "stable_charges": null, "transition_levels": [{"charges": "+1/0", "above_valence_band_eV": null, "below_conduction_band_eV": null}, {"charges": "0/-1", "above_valence_band_eV": 3.09, "below_conduction_band_eV": 0.55}], "formation_energy_with_fermi_level_at_valence_band_top_eV": {"+1": null, "0": 0.6, "-1": 3.69}, "formation_energy_with_fermi_level_in_mid_gap_eV": 0.6, "growth_for_these_energies": {"chemical_potentials_from_elements_at_0_K_eV": {"N": 0.0}, "in_equilibrium_with": ["the phases into which the crystal would decompose, in its place", "elemental C", "solid C₂Cl₆ from the Materials Project"]}, "unpaired_electrons": {"+1": 0, "0": 1, "-1": 0}, "capture_of_a_carrier": {"charge_before": -1, "captures": "hole", "zero_phonon_line_eV": 3.09, "relaxation_energy_eV": 0.23, "mean_phonon_energy_meV": 107, "huang_rhys_factor": null, "classical_barrier_to_nonradiative_capture_eV": null, "emission_peak_if_radiative_eV": 2.86, "emission_width_at_300_K_eV": 0.38}}, "ground_state": {"method": "r²SCAN+rVV10", "program": "our DFT code", "energy_above_hull_meV_per_atom": 360, "magnetic_order": "none"}, "notes_on_the_results": {"notes": ["Aligned by the mean electrostatic potential, HSE06's valence-band top lies 0.37 eV below r²SCAN+rVV10's, and its conduction-band bottom 0.39 eV above r²SCAN+rVV10's, whose gap is 2.89 eV with the supercell's settings. Unless it is said below, a deep level stays put while those edges move, so its depth changes by that edge's shift.", "At a charge of +1, one Cl atom nearby moves 1.6 Å towards the site, and then has 1 C at 1.65 Å, and one C and one N have formed a bond of 1.37 Å. At a charge of 0, with one unpaired electron and 61% of the atoms' spin on two C and one N, one Cl atom nearby moves 1.6 Å towards the site, and then has 1 C at 1.68 Å, and one C and one N have formed a bond of 1.39 Å. At a charge of −1, one Cl atom nearby moves 1.7 Å towards the site, and then has 1 C at 1.71 Å, and one C and one N have formed a bond of 1.38 Å.", "By these energies the crystal can't form from Cl₂, H₂ and N₂ at 1000 K and 1 bar (−1.20 eV for Cl, −0.71 eV for H and −1.03 eV for N), so, of the growths that its competing phases allow, the one that needs the least of those gases is taken, whether or not it is the best. These energies put the crystal 354 meV per atom above its competing phases of other formulas, so it is taken as level with them, which narrows the chemical potentials' range or fixes them.", "Where a closed shell's last filled and first empty orbitals lay close in energy and were at least partly localised, our DFT code relaxed it in r²SCAN+rVV10 both without spin and as a triplet. For the charge of +1, where they lay 0.06 eV apart, the triplet lies 0.60 eV higher than the closed shell once the spread carriers have moved with the band edges (0.23 eV higher before). For the charge of −1, where they lay 0.07 eV apart, the triplet puts an electron into the conduction band, and so isn't counted as a state of the defect; its total energy is 0.56 eV higher than the closed shell's. No state with opposed spins and no net moment was sought.", "At a charge of −1 the defect can capture a hole from the valence-band top, which frees 3.09 eV. The atoms then move, by 3.2 amu^½ Å in mass-weighted distance, and give 0.23 eV to phonons, so the emission peaks at 2.86 eV. Of that relaxation, 0.05 eV is the correction for the cell's size, mostly for the ions' polarisation beyond it. The motion and its forces are only those within the cell. By the forces that set off that motion, the phonons' mean energy is 107 meV. That makes the band 0.37 eV wide at half its height in the cold, and 0.38 eV at 300 K. The classical barrier to capture and the Huang–Rhys factor are too sensitive to the small forces that were left on the initial structure to be given. Any error in HSE06's gap passes into these energies. Stiff modes rule the phonons' mean energy, and far softer ones the atoms' motion, so a Huang–Rhys factor made from that energy couldn't be trusted. In our tests in GaN, this method's emission peaks were 0.15 to 0.9 eV too low.", "This method gives each carrier all of its band edge's move from r²SCAN to HSE06, or none of it, though a carrier may really take a part. Carriers that several atoms near the defect share are given none, which may leave the calculated state too low at a charge of +1. So the energy at a charge of +1 turns on that, and isn't settled. That leaves the list of stable charges and the level (+1/0) unsettled.", "These numbers aren't settled, and are only for information. The charges that came out stable are +1, 0 and −1. With the Fermi level at the valence-band top, the formation energy came out at 0.21 eV at a charge of +1. Counted from the valence-band top, the runs put the level (+1/0) at 0.39 eV.", "No growth is in equilibrium with so unstable a crystal. Its own atoms' chemical potentials are on average 0.35 eV higher than those that are used, and one element's may be many times that, which would shift the formation energies, but not the levels.", "Only the nearest neighbours are listed, so longer bonds may be left out. HSE06 often makes so wide a gap too narrow, by a few tenths of an eV or, in the widest, by over 2 eV, so levels may lie further from one edge or both than is given, and one just inside the true gap may be missed. The edges' error also passes into the formation energies of charged states, and of those with a shallow or localised carrier.", "The remaining notes are on the crystal's structure and ground state.", "Its volume ends 6% smaller than in the measured structure from which it began. The calculation leaves out thermal and zero-point expansion."]}, "run_times": {"this_property": ["Our DFT code, r²SCAN single point, 2 runs (76 atoms): 12 s (12 k-points) and 17 s (48 k-points) on 16 vCPUs (Intel Xeon).", "Our DFT code, r²SCAN single point with band energies, 4 runs (76 atoms): from 11 s (12 k-points, bands at 8 k-points) to 31 s (12 k-points, bands at 42 k-points) on 16 vCPUs (Intel Xeon), summing to 70 s.", "Our DFT code, HSE06 single point with band energies (76 atoms, 10 k-points, bands at 2 k-points): 4.5 min on 32 vCPUs (Intel Xeon).", "Our DFT code, r²SCAN DFPT Γ-point phonons, permittivity and Born charges with their ground state (76 atoms, 20 k-points, further k-points of its own for the field's response): 4.7 min on 16 vCPUs (Intel Xeon).", "pydefect, finite-size charge corrections, 18 runs: 3 to 6 s each on 4 vCPUs, summing to 65 s.", "Our DFT code, r²SCAN+rVV10 relaxation of a supercell's atoms, to compare its spins, 2 runs (227 atoms, 1 k-point): 7.5 min (5 steps) and 14 min (4 steps) on 4 vCPUs (Intel Xeon).", "Our DFT code, r²SCAN+rVV10 relaxation of a supercell's atoms, to compare its spins, 2 runs (227 atoms, 1 k-point, spin-polarised): 13 min (9 steps) and 19 min (10 steps) on 16 vCPUs (Intel Xeon).", "Its runs, timed or not, include those on the perfect crystal, and any on an element, but not those behind its hull of competing phases."]}}